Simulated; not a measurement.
{"formula": "Rb2N2F", "space_group": "C2/m", "property": "effective masses", "method": {"name": "r²SCAN without spin–orbit coupling or phonons, as the bare bands' conductivity masses, averaged over each edge's carriers at 300 K", "program": "The DFT code and BoltzTraP2 26.3.1", "known_error": "We have no test on magnets, whose masses depend strongly on the functional."}, "notes": ["A carrier's mass is the harmonic mean over directions.", "The distance to the next band is the least at one k-point, among the states within 0.1 eV of the edge.", "The masses are averaged over magnetic domains.", "The moments are held in their order, which a real crystal may have lost at 300 K. Another order, even of nearly the same energy, can halve or double a heavy mass.", "The remaining notes are on the crystal's structure and ground state.", "r²SCAN can choose the wrong magnetic order, or give one to a crystal that really has none."], "caution": "Some of these results are doubtful; see the notes after them.", "values": {"electron_mass_mₑ": 1.8, "electron_masses_by_direction_mₑ": {"along a": 0.79, "along b": 2.7, "normal to the ab plane": 14}, "electron_density_of_states_mass_mₑ": 4.2, "effective_density_of_conduction_states_at_300_K_per_cm3": 2.1e+20, "distance_to_the_next_conduction_band_of_its_spin_eV": 0.28, "hole_mass_mₑ": 1.6, "hole_masses_by_direction_mₑ": {"at 2° from a": 0.72, "along b": 2.2, "at 2° from the normal to the ab plane": 37}, "hole_density_of_states_mass_mₑ": 5.7, "effective_density_of_valence_states_at_300_K_per_cm3": 3.4e+20, "distance_to_the_next_valence_band_of_its_spin_eV": "over 3"}, "structure": {"cell": {"a": 7.4, "b": 4.063, "c": 7.895, "beta": 112.97}, "sites": [["Rb", "4i", 0.2474, 0, 0.7869], ["N", "4i", 0.4509, 0, 0.5427], ["F", "2a", 0, 0, 0]], "relaxed_in": "r²SCAN", "starting_structure": "a calculated one from the Alexandria database"}, "ground_state": {"method": "r²SCAN", "program": "dft", "energy_above_hull_meV_per_atom": 27, "magnetic_order": "antiferromagnetic"}, "notes_on_the_results": {"notes": ["Holes: 0.72 mₑ at 2° from a, 2.18 along b and 37.2 at 2° from the normal to the ab plane, with a harmonic mean of 1.59. Their density-of-states mass, with all bands and valleys, is 5.70 mₑ. At the edge's own wavevector, the next band of its spin lies 5.42 eV lower. Among the states within 0.1 eV of the edge, that vertical distance falls to about 5.32 eV.", "The gap of these bands, 0.24 eV, is well under HSE06's, 1.32, so their edges may be other states than the real ones, or have other shapes.", "The magnetic cell is twice as large as the crystal's primitive cell. That folds the bands, so the next band can be the same one, brought from another wavevector.", "The remaining notes are on the crystal's structure and ground state.", "In its magnetic order, a distortion strains the crystal by up to 0.6%, which is averaged out in the structure that is given.", "In r²SCAN, a gap as narrow as this crystal's is often half the real one, or less."]}, "run_times": {"this_property": ["r²SCAN single point with band energies, 6 runs (10 atoms, 432 k-points, spin-polarised): from 24 s (bands at 136 k-points) to 56 s (bands at 320 k-points) on 16 vCPUs, summing to 4.1 min.", "BoltzTraP2, band interpolation and Boltzmann transport (10 atoms, 6 bands, 654 irreducible k-points): 9 s on 4 vCPUs (AMD EPYC).", "Together these used 66 vCPU-minutes."]}}